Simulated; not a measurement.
{"formula": "CaAg2Al5", "space_group": "Immm", "property": "Bader charges", "method": {"name": "r²SCAN, with Bader's analysis of the density", "program": "our DFT code", "known_error": "In our tests on over 100 crystals, our DFT code's and VASP's mean charges of an element differed by 0.01 e in the median, and by about 0.3 e at most, in perchlorates, where our DFT code's match a calculation with all the electrons."}, "notes": ["Sites are numbered by element in the order of the structure's list, and are given only where an element's atoms differ by 0.05 e or more.", "A Bader charge is not an oxidation state: in a salt it's usually smaller, and in an alloy it also counts how the atoms share the space.", "Our own script averages the atoms' charges, and gives any maximum of the density on a bond between two like atoms of a non-metal or metalloid to those atoms.", "Electrons between the atoms, as in an electride, count as an atom's unless the density has a maximum there."], "structure": {"cell": {"a": 4.075, "b": 7.523, "c": 9.971}, "sites": [["Ca", "2a", 0, 0, 0], ["Ag", "4j", 0.5, 0, 0.2434], ["Al", "2d", 0.5, 0, 0.5], ["Al", "8l", 0, 0.185, 0.3576]], "relaxed_in": "r²SCAN", "starting_structure": "a calculated one from the Open Quantum Materials Database"}, "values": {"mean_charges_e": {"Ca": 1.41, "Ag": -2.35, "Al": 0.66}, "charges_of_unlike_sites_e": {"Al1": 0.5, "Al2": 0.7}, "mean_basin_volumes_Å3": {"Ca": 14.8, "Ag": 30.7, "Al": 15.3}}, "ground_state": {"method": "r²SCAN", "program": "our DFT code", "energy_above_hull_meV_per_atom": 34, "magnetic_order": "none"}, "run_times": {"this_property": ["Our DFT code, r²SCAN single point with Bader charges (8 atoms, 576 k-points): 37 s on 4 vCPUs (AMD EPYC)."]}}